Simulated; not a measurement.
{"formula": "Hf2Ir5Si3", "space_group": "Cmc2_1", "property": "electric field gradients and quadrupole couplings", "method": {"name": "r²SCAN", "program": "dft", "known_error": "These runs use's own PAW data, which differ from the ground state's."}, "notes": ["The gradients are for atoms at rest. Vzz is the tensor's principal value of largest size. A coupling is the size of eQVzz/h, for the isotope's tabulated quadrupole moment Q (Stone, IAEA, INDC(NDS)-0833, 2021). A site's number counts its element's sites in the structure's order.", "Spin–orbit coupling is left out, which can move the gradients at and beside Hf and Ir. In our tests it moved some heavy elements' by next to nothing, and Bi's in Bi₂Se₃ by over half."], "caution": "Some of these results are doubtful; see the notes after them.", "structure": {"cell": {"a": 3.905, "b": 23.42, "c": 6.542}, "sites": [["Hf", "4a", 0, 0.0229, 0], ["Hf", "4a", 0, 0.3245, 0.0289], ["Ir", "4a", 0, 0.0967, 0.3611], ["Ir", "4a", 0, 0.207, 0.255], ["Ir", "4a", 0, 0.2068, 0.8369], ["Ir", "4a", 0, 0.3738, 0.545], ["Ir", "4a", 0, 0.4448, 0.1652], ["Si", "4a", 0, 0.1119, 0.7491], ["Si", "4a", 0, 0.2671, 0.5446], ["Si", "4a", 0, 0.4575, 0.794]], "relaxed_in": "r²SCAN", "starting_structure": "a calculated one from the Alexandria database"}, "values": {"sites": {"Hf1": {"Vzz_1e21_V_per_m2": 8.38, "asymmetry": 0.94, "isotope": "177Hf", "quadrupole_coupling_size_MHz": 683, "highest_NQR_line_MHz": 132}, "Hf2": {"Vzz_1e21_V_per_m2": -15.0, "asymmetry": 0.34, "isotope": "177Hf", "quadrupole_coupling_size_MHz": 1219, "highest_NQR_line_MHz": 258}, "Ir1": {"Vzz_1e21_V_per_m2": -27.0, "asymmetry": 0.38, "Vzz_axis": "at 56° to its shortest bond (to Si)", "isotope": "191Ir", "quadrupole_coupling_size_MHz": 532, "highest_NQR_line_MHz": 272}, "Ir2": {"Vzz_1e21_V_per_m2": -26.7, "asymmetry": 0.29, "Vzz_axis": "at 57° to its shortest bond (to Si)", "isotope": "191Ir", "quadrupole_coupling_size_MHz": 527, "highest_NQR_line_MHz": 267}, "Ir3": {"Vzz_1e21_V_per_m2": -26.8, "asymmetry": 0.12, "Vzz_axis": "at 56° to its shortest bond (to Si)", "isotope": "191Ir", "quadrupole_coupling_size_MHz": 529, "highest_NQR_line_MHz": 265}, "Ir4": {"Vzz_1e21_V_per_m2": 8.47, "asymmetry": 0.18, "Vzz_axis": "at 77° to its shortest bond (to Si)", "isotope": "191Ir", "quadrupole_coupling_size_MHz": 167, "highest_NQR_line_MHz": 84.0}, "Ir5": {"Vzz_1e21_V_per_m2": -15.4, "asymmetry": 0.64, "Vzz_axis": "towards a neighbouring Si", "isotope": "191Ir", "quadrupole_coupling_size_MHz": 303, "highest_NQR_line_MHz": 161}, "Si1": {"Vzz_1e21_V_per_m2": -3.35, "asymmetry": 0.54}, "Si2": {"Vzz_1e21_V_per_m2": 0.56, "asymmetry": 0.88}, "Si3": {"Vzz_1e21_V_per_m2": 1.98, "asymmetry": 0.28}}}, "ground_state": {"method": "r²SCAN", "program": "dft", "energy_above_hull_meV_per_atom": 72, "magnetic_order": "none"}, "notes_on_the_results": {"notes": ["By Löwdin's projections in the DFT code, Ir1's d orbitals hold 8.02 electrons, and dxy + dx²−y² − (dxz + dyz)/2 − dz² is −0.06, with z along the axis of Vzz; Ir2's d orbitals hold 8.05 electrons, and dxy + dx²−y² − (dxz + dyz)/2 − dz² is −0.09, with z along the axis of Vzz; Ir3's d orbitals hold 8.10 electrons, and dxy + dx²−y² − (dxz + dyz)/2 − dz² is −0.10, with z along the axis of Vzz. These counts move charge from anions to cations, so they compare only between sites with like neighbours, and to about 0.03 electron. A positive imbalance makes Vzz more positive, but uneven p orbitals, which aren't counted, often outweigh it.", "The gradient at Ir1, Ir2, Ir3, Ir4 and Ir5 is less sure than the known error says.", "At Hf1, Hf2, Si1, Si2 and Si3, a coarser mesh of k-points may change the gradient by up to a quarter, or by 0.04 × 10²¹ V/m² where it is small.", "Where the asymmetry is near 1, Vzz's sign and axis say little."]}, "run_times": {"this_property": ["r²SCAN single point with electric field gradients (20 atoms, 864 k-points): 65 s on 16 vCPUs (Intel Xeon).", "r²SCAN single point with electric field gradients on a coarser k-mesh as a check (20 atoms, 360 k-points): 3.7 min on 4 vCPUs (Intel Xeon).", "r²SCAN single point (20 atoms, 360 k-points): 45 s on 16 vCPUs (AMD EPYC).", "Together these used 44 vCPU-minutes."]}}